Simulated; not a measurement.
{"formula": "Ni2PtAu", "space_group": "Pmmm", "property": "Mössbauer parameters", "of": {"nucleus": "197Au"}, "method": {"name": "r²SCAN", "program": "dft", "known_error": "Those of linear gold(I) were 11 to 38% too small, and those of square-planar gold(III) up to 1.9 mm/s off, most of all where the measured one is near zero. These runs use the DFT code's usual PAW data, as the ground state did."}, "notes": ["The hyperfine field rests on the calculated magnetic order, leaves out its orbital and dipolar parts, which can be as large, and isn't given as a value. It has hardly been tested at this nucleus, and may be several times off.", "Spin–orbit coupling is left out, which can move the gradients at and beside Pt and Au. In our tests it moved some heavy elements' by next to nothing, and Bi's in Bi₂Se₃ by over half.", "The gradients are those of the magnetic state, whose order, uneven filling of the orbitals or slight distortion can give a site a gradient or an asymmetry that the structure's symmetry forbids.", "Where the asymmetry is near 1, the signs and Vzz's axis say little.", "The remaining notes are on the crystal's structure and ground state.", "r²SCAN can give a metal moments that are too large, or that the real one lacks, and can choose the wrong order."], "values": {"sites": {"Au": {"isomer_shift_mm_per_s": null, "quadrupole_splitting_mm_per_s": 1.37, "Vzz_1e21_V_per_m2": 11.5, "asymmetry": 0.89, "Vzz_axis": "along b", "contact_hyperfine_field_T": null}}}, "structure": {"cell": {"a": 2.758, "b": 3.601, "c": 5.502}, "sites": [["Ni", "2q", 0, 0, 0.2324], ["Pt", "1f", 0.5, 0.5, 0], ["Au", "1h", 0.5, 0.5, 0.5]], "relaxed_in": "r²SCAN", "starting_structure": "a calculated one from the Alexandria database"}, "ground_state": {"method": "r²SCAN", "program": "dft", "energy_above_hull_meV_per_atom": 80, "magnetic_order": "ferromagnetic"}, "notes_on_the_results": {"notes": ["The parameters are for atoms at rest. Velocities are for the γ ray of 77.3 keV. The splitting has the sign of eQVzz, for the ground level's tabulated quadrupole moment Q of +547 mb (Stone, IAEA, INDC(NDS)-0833, 2021).", "At Au the isomer shift comes out as +1.66 mm/s.", "At Au the calculation gives a contact hyperfine field of −46.1 T, counted as positive along the crystal's net spin moment.", "By Löwdin's projections in the DFT code, Au's d orbitals hold 9.69 electrons, and dxy + dx²−y² − (dxz + dyz)/2 − dz² is −0.02, with z along the axis of Vzz. These counts move charge from anions to cations, so they compare only between sites with like neighbours, and to about 0.03 electron. A positive imbalance makes Vzz more positive, but uneven p orbitals, which aren't counted, often outweigh it.", "The isomer shift is against a source in Pt, from the density at the nucleus by a straight line that is fitted to the measured shifts of 12 sites. It misses those by nearly a fifth of their range, so the shift isn't given as a value."]}, "run_times": {"this_property": ["r²SCAN single point with electric field gradients (4 atoms, 17,864 k-points, spin-polarised): 3.3 min on 16 vCPUs (Intel Xeon).", "r²SCAN single point with electric field gradients on a coarser k-mesh as a check (4 atoms, 7,106 k-points, spin-polarised): 51 s on 16 vCPUs (Intel Xeon).", "r²SCAN single point (4 atoms, 3,900 k-points, spin-polarised): 56 s on 16 vCPUs (Intel Xeon).", "Together these used 82 vCPU-minutes."]}}